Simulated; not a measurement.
{"formula": "BeSiAsP", "space_group": "I2_12_12_1", "property": "point defect", "of": {"defect": "Nb on Si's site"}, "method": {"name": "DD-RSH-CAM supercell at one k-point, with the atoms held where r²SCAN left them after a search in PBEsol, and corrected for its size", "program": "VASP 6.6.1, with our DFT code for the band gap and the permittivities, and pydefect 0.10.1 for the correction", "known_error": "Seventeen donors' levels were 0.19 eV from measured ones on average, but the six deeper than 0.1 eV were 0.4 off and the worst 1.7."}, "notes": ["Charges from +1 to −3 were calculated, in a supercell of 48 atoms whose images lie 9.8 Å apart. There, at one mean-value k-point, away from Γ, VASP relaxed 21 defect structures with PBEsol, and then, with r²SCAN, the best at each charge that the defect held. A relaxation stops, often at its first step in the second functional, once it is predicted to gain under 4 meV more in the first or 8 meV in the second, and that gain is counted. One that runs out of steps may have up to 50 meV left. The size correction (after Kumagai and Oba) uses a static permittivity of 10.1 to 10.5 by axis.", "VASP then ran DD-RSH-CAM on three of the defect's structures and on the perfect cell, with the atoms held. Those are the states that were stable in r²SCAN or might become so, with any other spin that lay lowest in PBEsol but that neither of the two could hold, and the hybrid hasn't tested any other charge. The valence-band top is the perfect cell's highest level, moved by r²SCAN's step from its k-point to the true top, and the gap of 1.6 eV is DD-RSH-CAM's by our DFT code. DD-RSH-CAM's share of exact exchange falls from 100% at short range to 11% at long range, which is the inverse of the crystal's electronic permittivity, and is half way between at 0.4 Å.", "Where Nb has a partly filled d or f shell, its levels are less sure, since its structures and spins come from semilocal functionals, and a hybrid too can misplace such a shell.", "Each charge's spin was chosen at a k-point that splits degenerate levels, and in PBEsol unless another came close there, so a higher one may be the true one. Only the nearest neighbours are listed, so longer bonds may be left out.", "The remaining notes are on the crystal's structure and ground state.", "The gap in r²SCAN is typically 20 to 30% too narrow, by our tests."], "caution": "Some of these results are doubtful; see the notes after them.", "values": {"host_band_gap_eV": 1.6, "stable_charges": [1, 0, -1], "transition_levels": [{"charges": "+1/0", "above_valence_band_eV": 0.42, "below_conduction_band_eV": 1.17}, {"charges": "0/-1", "above_valence_band_eV": 1.26, "below_conduction_band_eV": 0.33}]}, "structure": {"cell": {"a": 5.221, "b": 5.233, "c": 10.416}, "sites": [["Be", "4c", 0, 0.25, 0.119], ["Si", "4c", 0, 0.25, 0.6213], ["As", "4a", 0.7692, 0, 0.25], ["P", "4b", 0.25, 0.0107, 0]], "relaxed_in": "r²SCAN", "starting_structure": "a calculated one from the Open Quantum Materials Database"}, "ground_state": {"method": "r²SCAN", "program": "our DFT code", "energy_above_hull_meV_per_atom": 8, "magnetic_order": "none"}, "notes_on_the_results": {"notes": ["As the Fermi level rises through the gap, the defect's charge goes from +1 to 0, then −1. (+1/0) lies 0.42 eV above the valence-band top and 1.17 eV below the conduction-band bottom. (0/−1) lies 1.26 eV above the valence-band top and 0.33 eV below the conduction-band bottom.", "Counting from the valence-band top, the study from r²SCAN's energies, in HSE06's gap of 1.5 eV, has (+1/0) at 0.55 eV; (0/−1) at 1.34 eV. That puts (+1/0) 0.98 eV and (0/−1) 0.19 eV below HSE06's conduction-band bottom.", "At a charge of +1, it has 2 P at 2.41 Å and 2 As at 2.47 Å, where Si had 2 P at 2.27 Å and 2 As at 2.34 Å. At a charge of 0, with one unpaired electron and 82% of the atoms' spin on one Nb, it has 2 P at 2.41 Å and 2 As at 2.48 Å, where Si had 2 P at 2.27 Å and 2 As at 2.34 Å. At a charge of −1, with two unpaired electrons and 85% of the atoms' spin on one Nb, it has 2 P at 2.43 Å and 2 As at 2.50 Å, where Si had 2 P at 2.27 Å and 2 As at 2.34 Å.", "Another form of this crystal is 5 meV per atom lower, so this one may be unstable to a distortion that this supercell can't hold."]}, "run_times": {"this_property": ["Our DFT code, r²SCAN DFPT permittivity and Born charges with their ground state (8 atoms, 144 k-points, 9×9×9 k-mesh for the density and further k-points of its own for the field's response): 28 s on 16 vCPUs (AMD EPYC).", "Our DFT code, RPA@r²SCAN dielectric matrix at one q-point with its ground state (8 atoms, 9 k-points, 1,277 empty bands, 150 eV screening cutoff): 27 s on 16 vCPUs (AMD EPYC).", "Our DFT code, DD-RSH-CAM single point (8 atoms, 5×5×5 k-mesh): 47 s on 16 vCPUs (AMD EPYC).", "Our DFT code, DD-RSH-CAM's screened stand-in single point with band energies, 2 runs (8 atoms, 5×5×5 k-mesh): 45 s (bands at 1 k-point) and 54 s (bands at 2 k-points) on 16 vCPUs (AMD EPYC).", "Our DFT code, r²SCAN single point (8 atoms, 72 k-points): 6 s on 4 vCPUs (AMD EPYC).", "Our DFT code, HSE06 single point with band energies, 2 runs (8 atoms, 5×5×5 k-mesh): 47 s (bands at 2 k-points) and 49 s (bands at 1 k-point) on 16 vCPUs (AMD EPYC).", "Our DFT code, r²SCAN single point with band energies (8 atoms, 128 k-points, bands at 4 k-points): 9 s on 4 vCPUs (AMD EPYC).", "Our DFT code, r²SCAN DFPT Γ-point phonons, permittivity and Born charges with their ground state (8 atoms, 144 k-points, 9×9×9 k-mesh for the density and further k-points of its own for the field's response): 36 s on 16 vCPUs (AMD EPYC).", "pydefect, finite-size charge corrections, 26 runs: 2 s each on 4 vCPUs (AMD EPYC), summing to 52 s.", "Its runs, timed or not, include those on the perfect crystal, and the semilocal search for the defect's structures."]}}